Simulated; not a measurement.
{"formula": "ZnPu2F8", "space_group": "C2/m", "property": "relaxed structure and formation energy", "method": {"name": "r²SCAN", "program": "dft", "known_error": "On compounds of Pa to Cm in our tests, with or without rVV10, it missed over 50 measured formation enthalpies by 0.07 to 0.08 eV per atom and 147 volumes by 2.2% on average."}, "notes": ["A learned potential took the relaxation's first steps, and DFT finished it. No distortion of lower symmetry was looked for, except any that an order of spins or orbitals brings, so the crystal may be unstable against one.", "The values with spin–orbit coupling rest on a further run, with no atom moved and the spins started along c. All the others leave it out. With Pa to Cm we haven't tested the coupling's effect on the formation energy against measurement, and it can differ much between functionals and between programs.", "The hull is built from a list of measured and predicted phases of these elements, in the same method. Most of those were relaxed by a learned potential and then loosely by DFT, which in a few left the potential's cell as it was.", "In our tests the cohesive energies of Th to Cm missed by up to 1 eV per atom.", "The density takes Pu's mass number as 244.", "A label such as F1 counts that element's sites, in the structure's order.", "The formation energy is relative to hcp Zn, distorted δ-Pu (not its usual form, antiferromagnetic in r²SCAN, unlike the real metal) and F₂ molecules.", "Our list of phases has no other structure of this formula, so none was compared.", "A partly filled 5f shell has several states in r²SCAN, and a calculation can end in one that is up to 0.1 eV per atom above the lowest, with another gap and another ranking of the magnetic orders.", "The moments on plutonium are the spins alone, without the orbital moment, which opposes the spin and is usually as large or larger. The real moments on plutonium, and their order, may be quite different, or they may vanish. With five 5f electrons plutonium's real moment is about 1 μB at most, and with six it is zero, so a larger spin here doesn't mean a larger real moment.", "Plutonium has no stable isotope, so this crystal is radioactive.", "With spin–orbit coupling a gap in r²SCAN is usually too narrow, so it needn't be nearer the real one than the gap without.", "r²SCAN can choose the wrong magnetic order, or give one to a crystal that really has none."], "structure": {"cell": {"a": 9.868, "b": 7.33, "c": 4.695, "beta": 108.66}, "sites": [["Zn", "2a", 0, 0, 0], ["Pu", "4i", 0.3249, 0, 0.6469], ["F", "4i", 0.1206, 0, 0.7523], ["F", "4i", 0.4176, 0, 0.1988], ["F", "8j", 0.1474, 0.1874, 0.2631]], "relaxed_in": "r²SCAN", "before_relaxation": {"source": "a calculated one from the Alexandria database", "space_group": "C2/m", "cell": {"a": 9.948, "b": 7.403, "c": 4.762, "beta": 108.99}, "sites": [["Zn", "2a", 0, 0, 0], ["Pu", "4i", 0.3258, 0, 0.646], ["F", "4i", 0.1256, 0, 0.7604], ["F", "4i", 0.4178, 0, 0.1989], ["F", "8j", 0.1469, 0.1887, 0.2695]]}}, "values": {"formation_energy_eV_per_atom": -3.667, "energy_above_hull_meV_per_atom": 89, "cohesive_energy_eV_per_atom": 5.03, "band_gap_eV": 1.02, "gap_is_direct": false, "least_direct_gap_eV": 1.08, "density_g_per_cm3": 7.28, "volume_Å3_per_atom": 14.63, "magnetic_order": "antiferromagnetic", "kind_of_order_is_decided_in_this_method": true, "net_moment_μB_per_formula_unit": 0.0, "formation_energy_with_spin_orbit_eV_per_atom": -3.644, "band_gap_with_spin_orbit_eV": 0.89, "dimensions_of_bonding": 3, "is_polar": false, "nearest_neighbours_Å": {"Zn–F": 1.91, "Pu–F": 2.22}, "neighbours": {"Zn": "6 F (2 at 1.91 and 4 at 2.09 Å) [ZnF₆ octahedron, angles 82 to 98°]", "Pu": "8 F at 2.22 to 2.55 Å [distorted PuF₈ triangular dodecahedron]", "F1": "1 Zn at 1.91 Å and 1 Pu at 2.22 Å", "F2": "3 Pu (1 at 2.41, 1 at 2.46 and 1 at 2.55 Å)", "F3": "1 Zn at 2.09 Å and 2 Pu at 2.33 and 2.49 Å"}, "shortest_distances_of_other_pairs_Å": {"Zn–Pu": 3.64, "Pu–Pu": 3.95}, "lowest_mixture_of_other_formulas": [{"formula": "PuF3", "space_group": "P6_3cm", "share_of_atoms": 0.727, "formation_energy_eV_per_atom": -4.194, "structure_is_by_analogy": true}, {"formula": "ZnF2", "space_group": "P4_2/mnm", "share_of_atoms": 0.273, "formation_energy_eV_per_atom": -2.591, "structure_is_from": "the Materials Project"}], "energy_above_that_mixture_meV_per_atom": 89}, "notes_on_the_results": {"notes": ["Through its 6 F, Zn shares edges with 2 Pu, and corners with 6 Pu. Through its 8 F, Pu shares edges with 1 Zn and 4 Pu, and corners with 3 Zn and 2 Pu.", "The band gap is indirect, from the zone-boundary point k = (1, 0, −0.5) to the zone-boundary point k = (1, 0, 0). The least direct gap lies at the zone-boundary point k = (1, 0, 0). r²SCAN puts the filled 5f levels of plutonium too high and the empty ones too low, so the real gap may be much wider than r²SCAN's, as it was by 1.5 to 2 eV in our tests of three dioxides. Here k is in the reciprocal axes of the conventional cell."]}, "run_times": {"relaxation_and_ground_state": ["The learned potential PET-OMat, first guess at the structure, which DFT may not use (11 atoms): 10 s on 4 vCPUs (AMD EPYC).", "r²SCAN single point, 5 runs (11 atoms, spin-polarised): from 55 s (90 k-points, light settings) to 3.3 min (80 k-points, light settings) on 4 vCPUs (Intel Xeon), summing to 7.8 min.", "r²SCAN single point, 13 runs (spin-polarised): from 25 s to 1.9 min (both of those: 22 atoms, 48 k-points, light settings) on 16 vCPUs (Intel Xeon), summing to 13 min.", "r²SCAN relaxation (11 atoms, 126 k-points, spin-polarised, 9 steps): 2.0 min on 16 vCPUs (Intel Xeon).", "r²SCAN single point with band energies, 2 runs (11 atoms, 252 k-points, spin-polarised): 99 s (bands at 27 k-points) and 4.0 min (bands at 118 k-points) on 16 vCPUs (Intel Xeon).", "r²SCAN single point with band energies (11 atoms, 36 k-points, bands at 12 k-points, spin-polarised): 2.6 min on 4 vCPUs (Intel Xeon).", "r²SCAN+SOC single point with band energies, 2 runs (11 atoms, 36 k-points): 4.0 min (bands at 12 k-points) and 8.5 min (with a search for the band edges over many further k-points) on 16 vCPUs (Intel Xeon).", "Together these used 9.5 vCPU-hours."]}}